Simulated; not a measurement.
{"formula": "Ca3Ni4Ge4", "space_group": "Immm", "property": "orbital make-up of the electronic states", "method": {"name": "r²SCAN, with Löwdin's projections of the states", "program": "our DFT code", "known_error": "In our tests on 61 crystals, our DFT code and VASP agreed within 0.05 eV on a centre and 1 point on a share nine times in ten, but another choice of orbitals often changes a share by 10 to 60% of itself, and typically moves a centre by 0.1 eV, or by 0.3 for an early metal's d and 0.7 for a metal's p."}, "notes": ["Our DFT code projects the states on free atoms' orbitals, made orthogonal by Löwdin's method, and our own script averages over energy, so counts and shares are approximate.", "A shell's centre is the mean energy of the middle 80% of its filled states, over all its element's atoms, and its marks are the means around their 10% and 90% points. Its count includes its share of the bonds, so a formally empty shell has one too.", "Energies are from the Fermi level, and states are counted down to −12 eV, or −17 for Ge 4s and Ge 4p. A shell may have gaps between its marks, so its centre is a mean and needn't be a level. Weight in a distant band can pull a mark far out, and the centre too.", "Densities of states are of both spins, and are converged to about 5%, except beside narrow peaks and in dips. Those at the Fermi level are averaged over about 0.1 eV, so beside a steep edge they take in its tail.", "The rest of the states lies in shells that aren't named, such as most elements' outer s, or in no orbital, as between the atoms. Most metals' empty p shells aren't projected on, so their neighbours' counts and shares take in part of that weight.", "The empty d shell of Ca is projected on for the shares, and not for the counts.", "The d shell of Ca is wide enough to take in part of the neighbours' states, so its weight at the Fermi level can be too high."], "structure": {"cell": {"a": 4.065, "b": 4.155, "c": 23.51}, "sites": [["Ca", "2a", 0, 0, 0], ["Ca", "4j", 0.5, 0, 0.1482], ["Ni", "4i", 0, 0, 0.2484], ["Ni", "4j", 0.5, 0, 0.3996], ["Ge", "4i", 0, 0, 0.4473], ["Ge", "4j", 0.5, 0, 0.3002]], "relaxed_in": "r²SCAN", "starting_structure": "a guess, made by putting other elements into a known structure and scaling its cell"}, "values": {"filled_shells": {"Ni 3d": {"electrons_per_atom": 9.0, "centre_eV": -1.86, "lower_mark_eV": -3.2, "upper_mark_eV": -0.9}, "Ge 4s": {"electrons_per_atom": 1.6, "centre_eV": -8.9, "lower_mark_eV": -10.3, "upper_mark_eV": -4.6}, "Ge 4p": {"electrons_per_atom": 3.5, "centre_eV": -2.93, "lower_mark_eV": -5.1, "upper_mark_eV": -0.6}}, "states_at_the_fermi_level_per_eV_per_atom": 0.54, "mean_states_per_eV_per_atom_in_ranges_from_the_fermi_level": {"−1.5 to 0 eV": 0.91, "−0.3 to 0 eV": 0.62, "0 to 0.3 eV": 0.52, "0 to 1.5 eV": 0.44}, "shares_at_the_fermi_level_percent": {"Ni 3d": 42, "Ge 4p": 34, "Ca 3d": 16, "Ge 4s": 2, "the rest": 7}, "states_at_the_fermi_level_per_eV_per_atom_of_its_element": {"Ca 3d": 0.31, "Ni 3d": 0.62, "Ge 4s": 0.027, "Ge 4p": 0.5}}, "ground_state": {"method": "r²SCAN", "program": "our DFT code", "energy_above_hull_meV_per_atom": 27, "magnetic_order": "none"}, "notes_on_the_results": {"notes": ["Within 1.5 eV of the Fermi level the density of states, per eV and atom and averaged over about 0.1 eV, is highest (3.17) at the lower end of that range. Within 1.5 eV of the Fermi level it is lowest (0.30) at the upper end of that range.", "The remaining notes are on the crystal's structure and ground state.", "The crystal lies 27 meV per atom above another structure of this formula, one from Alexandria in space group I-43m."]}, "run_times": {"this_property": ["Our DFT code, r²SCAN single point with density of states, 2 runs (11 atoms, 9×9×9 k-mesh, 16×16×16 k-mesh for the density of states): 81 s to 2.1 min each on 16 vCPUs (Intel Xeon).", "Of these, the runs added for the analysis of the shells (methods run: r²SCAN) used 22 vCPU-minutes.", "Of these, the runs added for the analysis of the Fermi level (methods run: r²SCAN) used 33 vCPU-minutes.", "A calculation may also rest on runs that weren't added for it."]}}